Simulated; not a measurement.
{"formula": "Cr2GaC", "space_group": "P6_3/mmc", "property": "relaxed structure and ground state", "method": {"name": "RPBE", "program": "dft", "in_general": "The crystal is relaxed with density functional theory in a plane-wave PAW code, using RPBE, a GGA functional, with spin. DFT starts from a learned potential's guess (PET-MAD or PET-OMat) where that lies near the starting structure, and from the starting structure too where the guess goes far. A few collinear magnetic orders are tried wherever a moment survives, and the relaxation keeps the starting symmetry unless such an order lowers it. All this is at 0 K, for perfectly ordered crystals, without zero-point energy, spin–orbit coupling, a Hubbard U or long-range dispersion forces."}, "structure": {"cell": {"a": 2.902, "c": 12.653}, "sites": [["Cr", "4f", "1/3", "2/3", 0.5841], ["Ga", "2c", "1/3", "2/3", 0.25], ["C", "2a", 0, 0, 0]], "relaxed_in": "RPBE", "starting_structure": "a calculated one from the Materials Project", "before_relaxation": {"space_group": "P6_3/mmc", "cell": {"a": 2.843, "c": 12.421}, "sites": [["Cr", "4f", "1/3", "2/3", 0.5855], ["Ga", "2c", "1/3", "2/3", 0.25], ["C", "2a", 0, 0, 0]]}}, "values": {"volume_Å3_per_atom": 11.54, "density_g_per_cm3": 6.68, "formation_energy_eV_per_atom": -0.111, "band_gap_eV": 0.0, "magnetic_order": "antiferromagnetic", "net_spin_moment_μB_per_formula_unit": 0.0, "largest_atomic_spin_moment_μB": 0.86}, "notes_on_the_results": {"notes": ["Relaxed Cr₂GaC: space group P6_3/mmc, 8 atoms in the primitive cell, 11.54 Å³ per atom, 6.68 g/cm³", "Neighbours: Cr has 3 C at 1.99 Å, 3 Ga at 2.69 Å and 9 Cr (3 at 2.71 and 6 at 2.90 Å). Ga has 6 Cr at 2.69 Å and 6 Ga at 2.90 Å [anticuboctahedron]. C has 6 Cr at 1.99 Å [CCr₆ octahedron, angles 86 to 94°].", "Formation energy: −0.111 eV per atom, from antiferromagnetic bcc Cr (space group Im-3m), α-Ga (space group Cmce) and graphite (space group P6_3/mmc).", "Magnetism: antiferromagnetic, with no net moment. Spins are opposed in 2/3 of the Cr–Cr pairs at 2.71 Å and in 2/3 at 2.90 Å. The spins form alternating (110) layers, 1.5 Å apart. The moments within atomic spheres, whose radii are about 0.4 of each atom's shortest bond and so grow with it, are Cr ±0.86, C ±0.04 μB.", "This is the lowest state found from 16 collinear starts. On the structure relaxed from parallel spins, rougher runs with fewer k-points give the states these energies in meV per Cr, by the share of Cr–Cr pairs that are opposed: this order (2/3 at 2.69 Å), −19.1; 1/3 at 2.69 Å (0.5 μB on Cr), −6.7; no moments, 0. With each relaxed and with the full k-points, this state lies 23 meV per Cr below the state without moments.", "This order strains the crystal by up to 0.2% and shifts atoms by up to 0.02 Å, which is averaged out in the structure above.", "Band gap (RPBE): none, so it is a metal. The density of states at the Fermi level, averaged over about 0.1 eV, is 0.79 per eV per atom."]}, "run_times": {"this_calculation": ["RPBE single point, 19 runs: from 4 s (8 atoms, 432 k-points, light settings) to 27 s (16 atoms, 216 k-points, spin-polarised, light settings) on 4 vCPUs, summing to 3.7 min.", "RPBE single point, 2 runs (16 atoms, 468 k-points, spin-polarised): 16 to 38 s each on 16 vCPUs.", "RPBE relaxation, 5 runs (8 atoms): from 10 s (507 k-points, 6 steps) to 17 s (432 k-points, spin-polarised, 7 steps) on 4 vCPUs (Intel Xeon), summing to 65 s.", "RPBE relaxation, 3 runs (16 atoms, spin-polarised): from 10 s (180 k-points, 7 steps) to 21 s (216 k-points, 6 steps) on 16 vCPUs (AMD EPYC), summing to 45 s.", "RPBE single point (8 atoms, 432 k-points, spin-polarised, light settings): 18 s on 4 vCPUs (Intel Xeon).", "RPBE single point with band energies (16 atoms, 468 k-points, bands at 214 k-points, spin-polarised): 24 s on 16 vCPUs (AMD EPYC).", "Together these used 53 vCPU-minutes."]}}